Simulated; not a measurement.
{"formula": "PdB2O4", "space_group": "I-42d", "property": "lattice thermal conductivity", "of": {"temperature_K": 600}, "method": {"name": "the phonons' Boltzmann equation with three-phonon, four-phonon and isotope scattering, and wave-like tunnelling between branches, on forces from r²SCAN", "program": "The DFT code, phono3py 4.13 and FourPhonon 1.3, with our own scripts for the force constants", "known_error": "Our test against measurement left out runs that failed such a check."}, "notes": ["The crystal is taken as perfectly ordered, and any mixing of its elements on one kind of site, as in a solid solution, would usually lower the conductivity, and greatly if their masses differ widely.", "An element's sites are numbered in the order in which the structure lists them.", "Wavevectors q are in the reciprocal axes of the conventional cell.", "The remaining notes are on the crystal's structure and ground state.", "In our tests on compounds of Rh, Ir, Pd, Pt or Au with oxygen or a halogen, the gap in r²SCAN was typically 30 to 50% narrower than HSE06's, which may itself be too wide."], "caution": "Some of these results are doubtful; see the notes after them.", "values": {"conductivity_W_per_m_K": null}, "structure": {"cell": {"a": 11.685, "c": 5.709}, "sites": [["Pd", "4a", 0, 0, 0], ["Pd", "8d", 0.4196, 0.25, 0.125], ["B", "8d", 0.9992, 0.25, 0.125], ["B", "16e", 0.1483, 0.6846, 0.4465], ["O", "8d", 0.2487, 0.25, 0.125], ["O", "8d", 0.5893, 0.25, 0.125], ["O", "16e", 0.0698, 0.6625, 0.248], ["O", "16e", 0.0736, 0.1872, 0.2913]], "relaxed_in": "r²SCAN", "starting_structure": "a measured one from the Crystallography Open Database"}, "ground_state": {"method": "r²SCAN", "program": "dft", "energy_above_hull_meV_per_atom": 0, "magnetic_order": "none"}, "notes_on_the_results": {"notes": ["The conductivity isn't settled, since the mesh of phonons is too coarse for it.", "The solution itself came to 14.0 W/(m K), as a mean over directions. That and the figures below may be far off, and count as no values. The force constants were fitted to the forces in 36 randomly displaced supercells, with Born charges found by perturbation theory with r²SCAN.", "By direction, the solution came to 13.1 W/(m K) in the plane of a and b, and 15.8 along c.", "The heat capacity is 3.62 MJ/(m³ K). In displacements as large as classical thermal motion's, the cubic forces are 14% of the harmonic ones. The strongest bonds set that figure, which says little of a loosely held atom. Over all the modes, most of which carry little heat, the phonons' widths are on average 0.9% of their frequencies. Four-phonon collisions make 4% of the scattering of those that carry the heat.", "Half of the heat is carried by phonons below 78 cm⁻¹, and nine tenths below 186, in a spectrum that reaches 1182. Half is carried by free paths of over 140 nm, in modes that hold 0.33% of the heat capacity. Half is carried by phonons that are faster than 4.3 km/s, and half by those that live longer than 24 ps. These medians follow whichever modes still carry the heat, so more scattering can raise them.", "By frequency, in steps of 50 cm⁻¹ from zero, the shares of the heat are 23, 52, 10, 6, 1, 1, 1 and 1%, with 4% above 400. By branch, counted from the lowest at each wavevector, the first 6 carry 33, 30, 17, 2, 1 and 0%, and the other 120 together 16%.", "These are the 8 modes with the largest shares of the heat on this mesh of 126 wavevectors, each with its number of equivalent wavevectors, its frequency, speed and lifetime, and their joint share: branch 1 at q = (1/3, 0, 0), ×4, 40 cm⁻¹, 4.2 km/s, 87 ps, 8.1%; branch 2 at q = (1/3, 0, 0), ×4, 46 cm⁻¹, 4.5 km/s, 74 ps, 7.8%; branch 3 at q = (1/3, 0, 0), ×4, 83 cm⁻¹, 7.5 km/s, 23 ps, 6.6%; branch 1 at q = (1/3, 0, 1/7), ×8, 57 cm⁻¹, 4.4 km/s, 42 ps, 6.5%; branch 2 at q = (1/3, 0, 1/7), ×8, 66 cm⁻¹, 4.8 km/s, 31 ps, 5.9%; branch 3 at q = (1/3, 0, 1/7), ×8, 99 cm⁻¹, 5.9 km/s, 16 ps, 4.4%; branch 3 at q = (0, 0, 1/7), ×2, 69 cm⁻¹, 7.6 km/s, 33 ps, 4.0%; branch 2 at q = (0, 0, 1/7), ×2, 40 cm⁻¹, 4.7 km/s, 82 ps, 3.8%. The modes nearest Γ also stand for the longer waves that the mesh misses, so their shares, and those of the lowest frequencies, depend on the mesh.", "It would be 4% higher without four-phonon scattering, 3% higher with one isotope of each element, and 2% higher by relaxation times. Tunnelling between modes gives 7% of it, or 1.00 W/(m K), which is left out of the shares of the heat above. Our own correction for the longest sound waves, which phono3py's mesh samples poorly, gives 22% of the conductivity. In grains of 100 nm, whose walls scatter every phonon, it is 6.85 W/(m K), or 49% as much. That includes 1.00 W/(m K) of tunnelling, which was calculated again with the walls' scattering added to the modes' widths. Of the heat in those grains, tunnelling aside, half is carried below 99 cm⁻¹ and nine tenths below 373, and the lowest three branches carry 61%. With tunnelling, the conductivity within such a grain is 6.23 W/(m K) along a, 6.23 along b and 8.08 along c. Tunnelling isn't calculated again for the mean values without four-phonon scattering and with one isotope of each element, but is held at 1.00 W/(m K).", "By the fitted force constants, the lowest optical mode at Γ is 107 cm⁻¹, moving the atoms mostly perpendicular to c, with 80% of its kinetic energy on Pd (78% on Pd2) and 17% on O; and the lowest mode of the waves that double the cell, at q = (1/2, 1/2, 0), is 94 cm⁻¹, moving the atoms mostly along c, with 62% of its kinetic energy on Pd (39% on Pd2 and 23% on Pd1) and 29% on O. A mode can be low because its atoms are heavy, so these shares needn't show which atom is held most loosely.", "A separate calculation of its harmonic spectrum, by frozen waves, found no imaginary mode at its own wavevectors."]}, "run_times": {"this_property": ["Drawing of randomly displaced supercells: 5 s on 4 vCPUs (AMD EPYC).", "r²SCAN single point, 40 runs: from 17 s (168 atoms, 3 k-points) to 73 s (210 atoms, 2×2×2 k-mesh) on 16 vCPUs (AMD EPYC), summing to 23 min.", "r²SCAN DFPT permittivity and Born charges with their ground state (42 atoms, 81 k-points, further k-points of its own for the field's response): 57 s on 16 vCPUs (AMD EPYC).", "phono3py and FourPhonon, phonon Boltzmann transport with three-phonon scattering and randomly sampled four-phonon processes, after a fit of force constants to given forces (42 atoms, 126 three-phonon q-points): 6.8 min on 16 vCPUs (AMD EPYC).", "Together these used 8.2 vCPU-hours."]}}